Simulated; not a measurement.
{"formula": "KB5O6(OH)4·2H2O", "space_group": "Aea2", "property": "Pockels effect", "method": {"name": "r²SCAN perturbation theory for χ⁽²⁾, the Raman tensors and the Born charges, and r²SCAN+rVV10 finite displacements for the vibrations at Γ, in a clamped cell at 0 K and at low optical frequency", "program": "The DFT code, with our own scripts for combining those by Veithen, Gonze and Ghosez's formula", "known_error": "In our tests on ten bulk crystals with gaps over 1.5 eV in r²SCAN, a main entry was typically 16% from the measured one and 0.6 to 1.3 times it, but three or four times off against films of AlN and GaN, and other entries were rougher."}, "notes": ["r is in Voigt's notation, with x, y and z along a, b and c. Symmetry gives the entries that aren't listed, and all change sign in the inverted crystal.", "Each largest value is over all polarisations of the light and directions of the field. The field's sense, which isn't given, is the one that makes r positive, and its parts' signs follow that.", "A field E changes the refractive index n by −n³rE/2.", "The groups that contain hydrogen are held in one orientation here. In a real crystal such groups often turn or are disordered, which can average their share of the effect away.", "A direction in square brackets is a lattice vector's.", "The remaining notes are on the crystal's structure and ground state.", "The gap in r²SCAN+rVV10 is typically 20 to 30% too narrow, by our tests."], "caution": "The crystal's structure or ground state is in some doubt; see the notes after the results.", "structure": {"cell": {"a": 10.951, "b": 11.071, "c": 8.826}, "sites": [["K", "4a", 0, 0, -0.0017], ["H", "8b", 0.0119, 0.2427, 0.2699], ["H", "8b", 0.0237, 0.3566, 0.1639], ["H", "8b", 0.1609, 0.1721, 0.7295], ["H", "8b", 0.251, 0.3147, 0.1442], ["B", "4a", 0, 0, 0.4025], ["B", "8b", 0.1909, 0.0949, 0.3071], ["B", "8b", 0.2067, 0.4454, 0.9996], ["O", "8b", 0.0145, 0.1736, 0.7571], ["O", "8b", 0.0672, 0.0855, 0.3051], ["O", "8b", 0.0836, 0.4305, 1.0003], ["O", "8b", 0.215, 0.3851, 0.5917], ["O", "8b", 0.2379, 0.0268, 0.9031], ["O", "8b", 0.2486, 0.1742, 0.2135]], "relaxed_in": "r²SCAN+rVV10", "starting_structure": "a calculated one from the Materials Project"}, "values": {"largest_r_pm_per_V": 1.1, "largest_n3r_pm_per_V": 3.35, "largest_n3r_over_the_permittivity_along_the_field_pm_per_V": 0.75, "of_the_largest_r": {"light_polarised": "at θ = 48° from z and φ = 90° from x", "field": "at θ = 82° from z and φ = 90° from x", "electrons_part_pm_per_V": -0.01, "ions_part_pm_per_V": 1.11, "clamped_permittivity_along_the_field": 4.49, "vibrations_that_give_most": [{"frequency_cm-1": 95, "part_pm_per_V": 0.42, "kinetic_energy": "70% on O, 14% on B and 13% on K"}, {"frequency_cm-1": 60, "part_pm_per_V": 0.35, "kinetic_energy": "61% on O, 24% on K and 13% on B"}]}, "of_the_largest_n3r_over_the_permittivity": {"light_polarised": "along [011]", "field": "at θ = 72° from z and φ = 90° from x", "refractive_index": 1.449, "r_pm_per_V": 1.09, "electrons_part_pm_per_V": -0.01, "ions_part_pm_per_V": 1.11, "clamped_permittivity_along_the_field": 4.44, "vibrations_that_give_most": [{"frequency_cm-1": 95, "part_pm_per_V": 0.39, "kinetic_energy": "70% on O, 14% on B and 13% on K"}, {"frequency_cm-1": 60, "part_pm_per_V": 0.33, "kinetic_energy": "61% on O, 24% on K and 13% on B"}]}, "r_pm_per_V": {"r42": -1.1, "r23": -0.82, "r33": 0.66, "r51": 0.09, "r13": 0.06}, "electrons_parts_pm_per_V": {"r42": 0.0, "r23": 0.0, "r33": 0.13, "r51": -0.05, "r13": -0.04}, "ions_parts_pm_per_V": {"r42": -1.1, "r23": -0.82, "r33": 0.53, "r51": 0.14, "r13": 0.1}, "refractive_indices_for_light_polarised": {"along a": 1.503, "along b": 1.453, "along c": 1.442}}, "measured": ["Measured: refractive index 1.436 (santite, at 589 nm, single value given for orthorhombic crystal)."], "ground_state": {"method": "r²SCAN+rVV10", "program": "dft", "energy_above_hull_meV_per_atom": 6, "magnetic_order": "none"}, "notes_on_the_results": {"notes": ["The electrons' response keeps r²SCAN's own gap, which is about 6.4 eV on its k-mesh, though a mesh can miss the band edges. The cell is clamped, as above its acoustic resonances, so the part that a piezoelectric strain adds is left out.", "An assumed error of 0.06 eV/Å² in the force constants could change the largest r by about 0.25 pm/V.", "The product n³r is largest for about the same light and field as r.", "An assumed error of 0.06 eV/Å² in the force constants could change the r in the largest n³r over the permittivity by about 0.25 pm/V.", "The remaining notes are on the crystal's structure and ground state.", "Learned potentials relaxed some other structures of this formula and put them higher, and DFT didn't calculate them, so one may still be lower."]}, "run_times": {"this_property": ["r²SCAN DFPT Raman tensors and χ⁽²⁾ with their ground state (52 atoms, 18 k-points, further k-points of its own for the field's response): 70 s on 16 vCPUs (AMD EPYC).", "r²SCAN+rVV10 finite-difference Γ-point phonons with their ground state (52 atoms, 24 k-points): 14 min on 16 vCPUs (Intel Xeon).", "r²SCAN DFPT permittivity and Born charges with their ground state (52 atoms, 24 k-points, further k-points of its own for the field's response): 25 s on 16 vCPUs (AMD EPYC).", "Together these used 4.3 vCPU-hours."]}}